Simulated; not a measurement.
{"formula": "NaSr3PtO6", "space_group": "R-3c", "property": "Bader charges", "method": {"name": "r²SCAN, with Bader's analysis of the density", "program": "our DFT code", "known_error": "In our tests on over 100 crystals, our DFT code's and VASP's mean charges of an element differed by 0.01 e in the median, and by about 0.3 e at most, in perchlorates, where our DFT code's match a calculation with all the electrons."}, "notes": ["A Bader charge is not an oxidation state: in a salt it's usually smaller, and in an alloy it also counts how the atoms share the space.", "Our own script averages the atoms' charges, and gives any maximum of the density on a bond between two like atoms of a non-metal or metalloid to those atoms.", "Electrons between the atoms, as in an electride, count as an atom's unless the density has a maximum there.", "The values leave out spin–orbit coupling.", "The remaining notes are on the crystal's structure and ground state.", "Without a U, r²SCAN can turn an insulating oxide or halide with moments into a metal.", "The magnetic orders were compared without spin–orbit coupling, which is strong on Pt, and can change which is lowest.", "r²SCAN can give a metal moments that are too large, or that the real one lacks, and can choose the wrong order."], "caution": "The crystal's structure or ground state is in some doubt; see the notes after the results.", "structure": {"cell": {"a": 9.624, "c": 11.558}, "sites": [["Na", "6a", 0, 0, 0.25], ["Sr", "18e", 0.3591, 0, 0.25], ["Pt", "6b", 0, 0, 0], ["O", "36f", 0.0233, 0.18, 0.3992]], "relaxed_in": "r²SCAN", "starting_structure": "a calculated one from the Open Quantum Materials Database"}, "values": {"mean_charges_e": {"Na": 0.86, "Sr": 1.6, "Pt": 1.66, "O": -1.22}, "mean_basin_volumes_Å3": {"Na": 8.0, "Sr": 16.3, "Pt": 11.5, "O": 14.3}}, "ground_state": {"method": "r²SCAN", "program": "our DFT code", "energy_above_hull_meV_per_atom": 0, "magnetic_order": "ferromagnetic"}, "notes_on_the_results": {"notes": ["The remaining notes are on the crystal's structure and ground state.", "The Pt ions lie on a symmetry axis and, by a rough count from the net moment, may have their d level partly filled. Uniform strains that split it led to no clearly lower state, but no run started from a Jahn–Teller distortion that alternates from ion to ion. So r²SCAN could have missed a gap that needs such a distortion, or an order of the orbitals or charges.", "The ground state's Fermi level lies about 0.3 eV below a gap of about 2.8 eV, with 2 holes between them for every 22 atoms."]}, "run_times": {"this_property": ["Our DFT code, r²SCAN single point with Bader charges (22 atoms, 8×8×8 k-mesh, spin-polarised): 94 s on 16 vCPUs (Intel Xeon)."]}}